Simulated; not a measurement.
{"formula": "NbSn", "space_group": "Cmcm", "property": "Bader charges", "method": {"name": "r²SCAN, with Bader's analysis of the density", "program": "our DFT code", "known_error": "In our tests on over 100 crystals, our DFT code's and VASP's mean charges of an element differed by 0.01 e in the median, and by about 0.3 e at most, in perchlorates, where our DFT code's match a calculation with all the electrons."}, "notes": ["Sites are numbered by element in the order of the structure's list, and are given only where an element's atoms differ by 0.05 e or more.", "A Bader charge is not an oxidation state: in a salt it's usually smaller, and in an alloy it also counts how the atoms share the space.", "Our own script averages the atoms' charges, and gives any maximum of the density on a bond between two like atoms of a non-metal or metalloid to those atoms.", "Electrons between the atoms, as in an electride, count as an atom's unless the density has a maximum there.", "The values leave out spin–orbit coupling."], "caution": "The crystal's structure or ground state is in some doubt; see the notes after the results.", "values": {"mean_charges_e": {"Nb": 0.56, "Sn": -0.56}, "charges_of_unlike_sites_e": {"Nb1": 0.47, "Nb2": 0.6, "Sn1": -0.73, "Sn2": -0.47}, "mean_basin_volumes_Å3": {"Nb": 17.6, "Sn": 23.6}}, "structure": {"cell": {"a": 3.635, "b": 10.208, "c": 13.321}, "sites": [["Nb", "4c", 0, 0.0847, 0.25], ["Nb", "8f", 0, 0.4356, 0.1167], ["Sn", "4c", 0, 0.8001, 0.25], ["Sn", "8f", 0, 0.1447, 0.0437]], "relaxed_in": "r²SCAN", "starting_structure": "a calculated one from the Alexandria database"}, "ground_state": {"method": "r²SCAN", "program": "our DFT code", "energy_above_hull_meV_per_atom": 70, "magnetic_order": "none"}, "notes_on_the_results": {"notes": ["The remaining notes are on the crystal's structure and ground state.", "Another structure of this formula, one from Alexandria in space group P2_13, lies 13 meV per atom below the crystal."]}, "run_times": {"this_property": ["Our DFT code, r²SCAN single point with Bader charges (12 atoms, 384 k-points): 23 s on 16 vCPUs (Intel Xeon)."]}}